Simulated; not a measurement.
{"formula": "Cu2HgGeS4", "space_group": "I-42m", "property": "point defect", "of": {"defect": "Cu vacancy"}, "method": {"name": "DD-RSH-CAM supercell at one k-point, with the atoms held where r²SCAN left them after a search in PBEsol, and corrected for its size", "program": "VASP 6.6.1, with our DFT code for the band gap and the permittivities, and pydefect 0.10.1 for the correction", "known_error": "This sort of defect wasn't checked systematically, but donors' levels deeper than 0.1 eV were 0.4 eV from measured ones on average, and anion vacancies' 0.2 eV."}, "notes": ["Those differ slightly, which adds to the error of any difference between the runs, and can by itself fail a check.", "A shallow level's depth isn't the hybrid's own, since the model takes its mass and permittivity from the study in r²SCAN.", "The remaining notes are on the crystal's structure and ground state.", "The ground state's two gaps alone don't show whether spin–orbit coupling has inverted the bands.", "r²SCAN puts Cu's and Ag's filled d levels too high, so such a compound's gap is typically 0.6 to 1.1 eV too narrow, and can close."], "caution": "Some of these results are doubtful; see the notes after them.", "values": {"host_band_gap_eV": 1.44, "stable_charges": [0, -1], "transition_levels": [{"charges": "0/-1", "above_valence_band_eV": 0.04, "below_conduction_band_eV": 1.41, "kind": "shallow acceptor"}]}, "structure": {"cell": {"a": 5.507, "c": 10.492}, "sites": [["Cu", "4d", 0, 0.5, 0.25], ["Hg", "2a", 0, 0, 0], ["Ge", "2b", 0, 0, 0.5], ["S", "8i", 0.2251, 0.2251, 0.365]], "relaxed_in": "r²SCAN", "starting_structure": "a measured one from the Crystallography Open Database"}, "ground_state": {"method": "r²SCAN", "program": "our DFT code", "energy_above_hull_meV_per_atom": 0, "magnetic_order": "none"}, "notes_on_the_results": {"notes": ["Charges from +1 to −1 were calculated, in a supercell of 48 atoms whose images lie 10.2 Å apart. There, at one mean-value k-point, away from Γ, VASP relaxed six defect structures with PBEsol, and then, with r²SCAN, the best at each charge that the defect held. A relaxation stops, often at its first step in the second functional, once it is predicted to gain under 4 meV more in the first or 8 meV in the second, and that gain is counted. One that runs out of steps may have up to 50 meV left. The size correction (after Kumagai and Oba) uses a static permittivity of 12.3 to 15.0 by axis, from our DFT code's perturbation theory with r²SCAN. That functional gives this crystal a direct gap of only 0.31 eV, so the permittivity is a rough one, from a coarse k-mesh that avoids the points of high symmetry.", "VASP then ran DD-RSH-CAM on two of the defect's structures and on the perfect cell, with the atoms held. Those are the states that were stable in r²SCAN or might become so, and the hybrid hasn't tested any other charge. The valence-band top is the perfect cell's highest level, moved by r²SCAN's step from its k-point to the true top, and the gap of 1.4 eV is DD-RSH-CAM's by our DFT code. These values leave out spin–orbit coupling, which narrows the ground state's gap by 0.03 eV. DD-RSH-CAM's share of exact exchange falls from 100% at short range to 10% at long range, which is the inverse of the crystal's electronic permittivity, and is half way between at 0.4 Å. In our tests DD-RSH-CAM gives Cu₂O its measured gap, but makes those of CuCl, CuBr and CuI 0.5 to 0.8 eV too wide.", "As the Fermi level rises through the gap, the defect's charge goes from 0 to −1. (0/−1) is shallow: no deeper state of its hole was found, and a hydrogen-like model with a calculated band mass of 0.52 free-electron masses binds it by roughly 0.036 eV. No positive state was found to be stable in the gap.", "Counting from the valence-band top, the study from r²SCAN's energies, in HSE06's gap of 1.1 eV, has (0/−1) shallow, about 0.036 eV from the valence-band top by a hydrogen-like model.", "At a charge of −1, its 4 nearest S (at first 2.30 Å away) move about 0.05 Å inwards.", "In DD-RSH-CAM some of the charge is in a band at a charge of 0, so that state is left out.", "These further numbers aren't settled. A state at a charge of 0 isn't counted, since some of the charge is in a band. If it is counted, then by DD-RSH-CAM's own states, at 0 and −1, (0/−1) lies 0.17 eV above the valence-band top. The energy of so spread a hole depends on the cell. At its one k-point, the perfect crystal's highest filled level lies 0.13 eV below the valence-band top, and the hole gains up to 0.18 eV by exchange with itself."]}, "run_times": {"this_property": ["Our DFT code, r²SCAN DFPT permittivity and Born charges with their ground state (8 atoms, 245 k-points, 10×10×10 k-mesh for the density and further k-points of its own for the field's response): 38 s on 16 vCPUs (AMD EPYC).", "Our DFT code, RPA@r²SCAN dielectric matrix at one q-point with its ground state (8 atoms, 4 k-points, 664 empty bands, 150 eV screening cutoff): 10 s on 16 vCPUs (AMD EPYC).", "Our DFT code, DD-RSH-CAM single point (8 atoms, 5×5×5 k-mesh): 39 s on 16 vCPUs (AMD EPYC).", "Our DFT code, DD-RSH-CAM's screened stand-in single point with band energies (8 atoms, 5×5×5 k-mesh, bands at 2 k-points): 69 s on 16 vCPUs (AMD EPYC).", "Our DFT code, HSE06 single point with band energies (8 atoms, 5×5×5 k-mesh, bands at 2 k-points): 45 s on 16 vCPUs (AMD EPYC).", "Our DFT code, r²SCAN single point with band energies (8 atoms, 147 k-points, bands at 4 k-points): 6 s on 4 vCPUs (AMD EPYC).", "Our DFT code, r²SCAN DFPT permittivity and Born charges with their ground state (8 atoms, 75 k-points): 5.3 min on 4 vCPUs (AMD EPYC).", "Our DFT code, r²SCAN DFPT Γ-point phonons with their ground state (8 atoms, 75 k-points): 6.4 min on 16 vCPUs (AMD EPYC).", "pydefect, finite-size charge corrections, 6 runs: 2 s each on 4 vCPUs (Intel Xeon), summing to 12 s.", "Its runs, timed or not, include those on the perfect crystal, and the semilocal search for the defect's structures."]}}